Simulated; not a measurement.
{"formula": "CaMgP2O7", "space_group": "P-1", "property": "point defect", "of": {"defect": "interstitial O"}, "method": {"name": "r²SCAN supercell at one k-point, searched from several starting structures in PBEsol, relaxed in VASP, given its energies by single points in our DFT code, corrected for its size, and set against HSE06's band edges", "program": "VASP 6.6.1 for the supercells' structures, with our DFT code for their energies, our DFT code for the band edges and the permittivity, and pydefect 0.10.1 for the correction", "known_error": "This sort of defect wasn't checked systematically, but donors' levels deeper than 0.1 eV were 0.4 eV from measured ones on average, and anion vacancies' 0.6 eV; formation energies were 0.5 eV off for Schottky and Frenkel pairs, nearly all in halides, and a like calculation of neutral oxygen vacancies was 0.8 eV off. All those tests but the oxygen vacancies' had VASP's energies for the supercells, and not our DFT code's. The cells weren't relaxed again in our DFT code, which would usually change the energies only slightly. A capture's relaxation and emission peak are more sensitive to that."}, "notes": ["Charges from +2 to −2 were calculated, in a supercell of 88 atoms whose images lie 9.5 Å apart. There, at one mean-value k-point, away from Γ, VASP relaxed 16 defect structures with PBEsol, and then, with r²SCAN, the best at each charge that the defect held. A relaxation stops, often at its first step in the second functional, once it is predicted to gain under 4 meV more in the first or 8 meV in the second, and that gain is counted. One that runs out of steps may have up to 50 meV left. The size correction (after Kumagai and Oba) uses a static permittivity of 6.8 to 10.7 by axis.", "The remaining notes are on the crystal's structure and ground state.", "The gap in r²SCAN is typically 20 to 30% too narrow, by our tests."], "structure": {"cell": {"a": 6.437, "b": 6.531, "c": 6.622, "alpha": 66.14, "beta": 87.03, "gamma": 82.52}, "sites": [["Ca", "2i", 0.14, 0.2313, 0.3203], ["Mg", "2i", 0.3512, 0.4017, 0.7251], ["P", "2i", 0.142, 0.7307, 0.2493], ["P", "2i", 0.3709, 0.8615, 0.8276], ["O", "2i", 0.029, 0.3949, 0.7828], ["O", "2i", 0.066, 0.8838, 0.3631], ["O", "2i", 0.2195, 0.8947, 0.0169], ["O", "2i", 0.2716, 0.7066, 0.7534], ["O", "2i", 0.3283, 0.5542, 0.3646], ["O", "2i", 0.3743, 0.1023, 0.6575], ["O", "2i", 0.4158, 0.244, 0.063]], "relaxed_in": "r²SCAN", "starting_structure": "a guess, made by putting other elements into another crystal's structure, and relaxing or resizing it with learned potentials"}, "values": {"host_band_gap_eV": 7.22, "stable_charges": [2, 1, 0, -1, -2], "transition_levels": [{"charges": "+2/+1", "above_valence_band_eV": 0.76, "below_conduction_band_eV": 6.46}, {"charges": "+1/0", "above_valence_band_eV": 0.95, "below_conduction_band_eV": 6.27}, {"charges": "0/-1", "above_valence_band_eV": 2.71, "below_conduction_band_eV": 4.51}, {"charges": "-1/-2", "above_valence_band_eV": 3.01, "below_conduction_band_eV": 4.2}], "formation_energy_with_fermi_level_at_valence_band_top_eV": {"+2": 1.47, "+1": 2.23, "0": 3.18, "-1": 5.88, "-2": 8.89}, "formation_energy_with_fermi_level_in_mid_gap_eV": 1.68, "growth_for_these_energies": {"favours_the_defect": "most", "chemical_potentials_from_elements_at_0_K_eV": {"O": -1.1}, "in_equilibrium_with": ["O₂ gas at 1000 K and 1 bar"]}, "opposite_growth": {"chemical_potentials_from_elements_at_0_K_eV": {"O": -3.45}, "in_equilibrium_with": ["elemental P", "solid Mg₂P₂O₇ from the Materials Project", "solid Mg₃(PO₄)₂ from the Materials Project"], "adds_to_formation_energy_eV": 2.35}, "unpaired_electrons": {"+2": 0, "+1": 1, "0": 0, "-1": 1, "-2": 0}, "capture_of_a_carrier": {"charge_before": -1, "captures": "electron", "zero_phonon_line_eV": 4.2, "relaxation_energy_eV": 2.31, "mean_phonon_energy_meV": 81, "huang_rhys_factor": null, "classical_barrier_to_nonradiative_capture_eV": null, "emission_peak_if_radiative_eV": 1.9, "emission_width_at_300_K_eV": 1.06}}, "ground_state": {"method": "r²SCAN", "program": "our DFT code", "energy_above_hull_meV_per_atom": 0, "magnetic_order": "none"}, "notes_on_the_results": {"notes": ["Aligned by the mean electrostatic potential, HSE06's valence-band top lies 0.85 eV below r²SCAN's, and its conduction-band bottom 0.29 eV above r²SCAN's, whose gap is 6.08 eV with the supercell's settings. Unless it is said below, a deep level stays put while those edges move, so its depth changes by that edge's shift.", "The formation energies and levels are from single points in our DFT code with r²SCAN, at the same k-point, on the structures that VASP relaxed: the perfect cell's and the defect's at charges of +2, +1, 0, −1 and −2. The elements' energies are our DFT code's too, as the chemical potentials are. The structures, the spins, the orbitals that decide which states count and the relaxation that follows a capture are VASP's. So are r²SCAN's own gap and band edges above, and the energy by which the perfect crystal traps a carrier, which therefore compares only roughly with the energies here.", "At a charge of −2, it has 1 P at 1.67 Å, 1 Mg at 2.13 Å and 2 Ca at 2.30 to 2.39 Å, and one O atom has moved 0.8 Å away from it. At a charge of −1, with one unpaired electron and 91% of the atoms' spin on two O, it has 1 P at 1.70 Å, 1 O at 1.99 Å, 1 Mg at 2.05 Å and 1 Ca at 2.39 Å, and one O atom has moved 1.0 Å away from it. At a charge of 0, it has 1 O at 1.50 Å. At a charge of +1, with one unpaired electron and 54% of the atoms' spin on one O, it has 1 O at 1.46 Å. At a charge of +2, it has 2 O at 1.42 to 1.57 Å, and one O atom has moved 0.9 Å towards it.", "From its element at 0 K, whatever else that would form, it costs 1.10 eV less.", "At a charge of −1 the defect can capture an electron from the conduction-band bottom, which frees 4.20 eV. The atoms then move, by 4.1 amu^½ Å in mass-weighted distance, and give 2.31 eV to phonons, so the emission peaks at 1.90 eV. Of that relaxation, 0.57 eV is the correction for the cell's size, mostly for the ions' polarisation beyond it. The motion and its forces are only those within the cell. By the forces that set off that motion, the phonons' mean energy is 81 meV. That makes the band 1.02 eV wide at half its height in the cold, and 1.06 eV at 300 K. The classical barrier to capture and the Huang–Rhys factor are too sensitive to the small forces that were left on the initial structure to be given. Any error in HSE06's gap passes into these energies. Stiff modes rule the phonons' mean energy, so a Huang–Rhys factor made from it would be a lower bound. The electron is taken from its band's edge, though by this method it first traps itself in this crystal, by 1.15 eV, which would lower the zero-phonon line by as much. In our tests in GaN, this method's emission peaks were 0.15 to 0.9 eV too low.", "O₂ is taken as no richer than at 1000 K and 1 bar, and all else is at 0 K. With the Fermi level less than 2.77 eV below the conduction-band bottom its energy is below zero, so it would form until it had pushed the Fermi level back.", "The level (+2/+1) lies inside r²SCAN's own valence band, and would leave the gap if it moved with that edge to HSE06's. By this method, the last hole at a charge of +2 and +1 is bound hardly more deeply, if at all, than one that traps itself in the perfect crystal, which gains 1.15 eV with its self-interaction avoided. So it may belong or pass to the host, and those charges may not be stable. The charge +1 is stable by only 0.10 eV, which is within this method's error, so it may not be stable at all. Each charge's spin was chosen at a k-point that splits degenerate levels, and in PBEsol unless another came close there, so a higher one may be the true one. Only its likeliest places were calculated, so a lower one may have been missed. Only the nearest neighbours are listed, so longer bonds may be left out. HSE06 often makes so wide a gap too narrow, by a few tenths of an eV or, in the widest, by over 2 eV, so levels may lie further from one edge or both than is given, and one just inside the true gap may be missed. The edges' error also passes into the formation energies of charged states, and of those with a shallow or localised carrier."]}, "run_times": {"this_property": ["Our DFT code, r²SCAN single point (22 atoms, 48 k-points): 14 s on 4 vCPUs (AMD EPYC).", "Our DFT code, HSE06 single point with band energies (22 atoms, 3×3×3 k-mesh, bands at 1 k-point): 82 s on 16 vCPUs (AMD EPYC).", "Our DFT code, r²SCAN single point with band energies (22 atoms, 80 k-points, bands at 4 k-points): 12 s on 16 vCPUs (AMD EPYC).", "Our DFT code, r²SCAN DFPT Γ-point phonons, permittivity and Born charges with their ground state (22 atoms, 48 k-points, further k-points of its own for the field's response): 58 s on 16 vCPUs (AMD EPYC).", "pydefect, finite-size charge corrections, 17 runs: 2 to 3 s each on 4 vCPUs, summing to 44 s.", "Our DFT code, r²SCAN single point, 6 runs (1 k-point): from 16 s (88 atoms) to 85 s (89 atoms, spin-polarised, charged cell) on 4 vCPUs (Intel Xeon), summing to 5.5 min.", "Its runs, timed or not, include those on the perfect crystal, and any on an element, but not those behind its hull of competing phases."]}}